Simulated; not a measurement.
{"formula": "C12H10N2PtS2", "space_group": "C2/c", "property": "relaxed structure and formation energy", "method": {"name": "r²SCAN+rVV10", "program": "dft", "known_error": "On molecular and organic crystals with hydrogen in our tests, none with a Hubbard U, it put 14 formation energies 0.1 eV per atom below their measured enthalpies, and made volumes 5% too small, on average. Its competing phases and elements may have used any of our builds. Put on one zero, their energies agreed within 0.13 meV per atom in nine of ten, but about one magnetic run in fifty ended in another state."}, "notes": ["The values with spin–orbit coupling rest on a further run, with no atom moved. All the others leave it out.", "The hull is built from a list of measured and predicted phases of these elements, in the same method. Most of those were relaxed by a learned potential and then loosely by DFT, which in a few left the potential's cell as it was.", "In our tests the cohesive energies of 22 transition metals missed by 0.4 eV per atom on average, and a compound carries its elements' errors in proportion.", "The formation energy leaves out zero-point energy, which matters with so much hydrogen.", "The cohesive energy is relative to free atoms, and not to free molecules.", "An organic compound can lie far above the hull and still keep, since its bonds change only over high barriers.", "The groups are judged by their atoms' distances, and leave out bonds to metals.", "A label such as H1 counts that element's sites, in the structure's order.", "Our list of phases has no other structure of this formula, so none was compared."], "caution": "Some of these results are doubtful; see the notes after them.", "values": {"formation_energy_eV_per_atom": -0.004, "energy_above_hull_meV_per_atom": 212, "cohesive_energy_eV_per_atom": 5.11, "band_gap_eV": 1.04, "gap_is_direct": true, "least_direct_gap_eV": 1.04, "density_g_per_cm3": 2.51, "volume_Å3_per_atom": 10.82, "magnetic_order": "none", "formation_energy_with_spin_orbit_eV_per_atom": -0.002, "band_gap_with_spin_orbit_eV": 1.04, "least_direct_gap_with_spin_orbit_eV": 1.04, "covalent_groups_of_non_metals_per_formula_unit": {"C10H8N2": 1, "C2H2S2": 1}, "dimensions_of_bonding": 0, "is_polar": false, "nearest_neighbours_Å": {"H–C": 1.08, "N–C": 1.34, "C–S": 1.74, "N–Pt": 2.04}, "neighbours": {"N": "2 C at 1.34 and 1.36 Å (119° apart) and 1 Pt at 2.04 Å", "H1, H2, H3, H4 and H5": "1 C at 1.08 to 1.09 Å", "Pt": "2 N at 2.04 Å and 2 S at 2.25 Å [PtN₂S₂ square, angles 79 to 96°]", "C1": "1 H at 1.09 Å, 1 C at 1.34 Å and 1 S at 1.74 Å (C–C–S 121°)", "C2": "1 N at 1.36 Å and 2 C at 1.40 and 1.45 Å", "C3, C5 and C6": "1 H at 1.08 Å and 2 C at 1.38 to 1.40 Å (C–C–C 119 to 120°)", "C4": "1 H at 1.08 Å, 1 N at 1.34 Å and 1 C at 1.38 Å (N–C–C 122°)", "S": "1 C at 1.74 Å and 1 Pt at 2.25 Å (C–S–Pt 105°)"}, "lowest_mixture_of_other_formulas": [{"formula": "C", "share_of_atoms": 0.426}, {"formula": "(NH4)2S", "space_group": "Fm-3m", "share_of_atoms": 0.407, "formation_energy_eV_per_atom": -0.377, "structure_is_from": "OQMD"}, {"formula": "CH4", "space_group": "I-43m", "share_of_atoms": 0.093, "formation_energy_eV_per_atom": -0.258, "structure_is_from": "the Materials Project"}, {"formula": "PtS", "space_group": "P4_2/mmc", "share_of_atoms": 0.074, "formation_energy_eV_per_atom": -0.518, "structure_is_from": "the Materials Project"}], "energy_above_that_mixture_meV_per_atom": 212}, "structure": {"cell": {"a": 16.264, "b": 11.469, "c": 6.887, "beta": 114.57}, "sites": [["N", "8f", 0.085, 0.0597, 0.2843], ["H", "8f", 0.066, 0.2334, 0.7681], ["H", "8f", 0.0808, 0.4531, 0.7743], ["H", "8f", 0.2002, 0.1549, 0.3377], ["H", "8f", 0.2048, 0.4822, 0.1376], ["H", "8f", 0.2262, 0.2165, 0.8198], ["Pt", "4e", 0, 0.1971, 0.25], ["C", "8f", 0.0434, 0.4671, 0.2645], ["C", "8f", 0.0472, 0.048, 0.7682], ["C", "8f", 0.0975, 0.1488, 0.7832], ["C", "8f", 0.1725, 0.0677, 0.3201], ["C", "8f", 0.1869, 0.1394, 0.8146], ["C", "8f", 0.2252, 0.0291, 0.8354], ["S", "8f", 0.1016, 0.3374, 0.2857]], "relaxed_in": "r²SCAN+rVV10", "before_relaxation": {"source": "a measured one from the Crystallography Open Database", "space_group": "C2/c", "cell": {"a": 16.532, "b": 11.457, "c": 7.229, "beta": 115.59}, "sites": [["N", "8f", 0.0841, 0.0522, 0.2819], ["H", "8f", 0.07, 0.232, 0.77], ["H", "8f", 0.072, 0.466, 0.765], ["H", "8f", 0.197, 0.136, 0.329], ["H", "8f", 0.216, 0.472, 0.147], ["H", "8f", 0.22, 0.212, 0.814], ["Pt", "4e", 0, 0.19, 0.25], ["C", "8f", 0.0426, 0.4607, 0.2615], ["C", "8f", 0.0471, 0.0556, 0.7669], ["C", "8f", 0.0965, 0.1557, 0.7803], ["C", "8f", 0.1708, 0.0602, 0.3151], ["C", "8f", 0.185, 0.1443, 0.8089], ["C", "8f", 0.2227, 0.0366, 0.8295], ["S", "8f", 0.1006, 0.3304, 0.2842]]}}, "measured": ["Measured at 293 K: a = 16.532 Å, b = 11.457 Å, c = 7.229 Å and β = 115.59° (Inorganic Chemistry, 1999; COD 4321979). The relaxed volume is 5.4% smaller. In the measured cell, the relaxed fractional coordinates put every atom but H within 0.10 Å of its measured place, and every H within 0.23 Å. A measured place of H is often rough, above all where it was found with X-rays, which hardly see H and put it too near the atom that it is bonded to."], "notes_on_the_results": {"notes": ["DFT reaches this structure both by itself and after a learned potential has taken the relaxation's first steps. No distortion of lower symmetry was looked for, except any that an order of spins or orbitals brings, so the crystal may be unstable against one.", "Its volume ends 5% smaller than in the measured structure from which it began. The calculation leaves out thermal and zero-point expansion.", "The strongest bonds, judged by their lengths, form separate PtC₁₂N₂H₁₀S₂ groups, and the shortest contact between those is H–H at 2.40 Å. Between atoms other than H it is C–C at 3.32 Å.", "The formation energy is relative to N₂ molecules, H₂ molecules, fcc Pt, graphite and orthorhombic S₈.", "No moments survive from a start with parallel spins.", "The band gap is direct, at the zone-boundary point k = (1, 0, 0). Here k is in the reciprocal axes of the conventional cell.", "In our tests on crystals of molecules, so narrow a gap in r²SCAN+rVV10 was typically 25 to 40% narrower than HSE06's."]}, "run_times": {"relaxation_and_ground_state": ["The learned potential PET-MAD, first guess at the structure, which DFT may not use (54 atoms): 36 s on 4 vCPUs (AMD EPYC).", "r²SCAN+rVV10 single point, 3 runs (54 atoms): from 6 s (12 k-points) to 16 s (24 k-points, spin-polarised) on 16 vCPUs (AMD EPYC), summing to 34 s.", "r²SCAN+rVV10 relaxation, 4 runs (54 atoms): from 15 s (12 k-points, 8 steps) to 29 s (18 k-points, 13 steps) on 16 vCPUs (AMD EPYC), summing to 82 s.", "r²SCAN+rVV10 single point with band energies, 2 runs (54 atoms, 24 k-points): 9 s (bands at 5 k-points) and 17 s (bands at 52 k-points) on 16 vCPUs (AMD EPYC).", "r²SCAN+rVV10+SOC single point with band energies (54 atoms, 12 k-points, bands at 9 k-points): 15 s on 16 vCPUs (AMD EPYC).", "Together these used 44 vCPU-minutes."]}}